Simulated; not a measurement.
{"series": "Guests put into the same voids of amorphous Ta₂N, in which only the guest changes", "guest": "Re", "host": "amorphous Ta₂N", "what": "One extra Re atom, put in turn into each cell's roomiest void and the roomiest that lies 4.5 Å or more from that, and the lowest way that was found out of the place in which it comes to rest. That can be the site of a host atom, which it has pushed away. These are single hops, often uphill or with neighbours moving too, and not a path across the film.", "method": "Plane-wave PAW DFT in our DFT code, in neutral cells at the host's own lattice, with a Gaussian smearing of 0.1 eV and no vibrational terms. r²SCAN relaxed the atoms to about 0.025 eV/Å, and ran climbing-image elastic bands to 0.06, at the one k-point (¼, ¼, ¼) and without the program's default test that a top has only one unstable direction. Its energies are single points with a search for lower electronic states, on a shifted 2×2×2 mesh, with a smooth cutoff centred on 510 eV, and are extrapolated to no smearing. PBEsol and RPBE have the same structures, scaled to the host's volume in that functional, with no relaxation or search of their own, so a very low barrier can come out negative. They start from r²SCAN's state, or for a foreign guest from V to Ni afresh, with a moment on it.", "search": "The learned potential PET-MAD-S 1.6 let the guest fall, up to six times, to any lower state that it found within 2 Å or behind a barrier under 0.3 eV. It then pulled it in up to 16 directions until it rested in a well 2 Å or more away, and relaxed up to six of those paths. r²SCAN ran up to four of the lowest. From r²SCAN's start, another learned potential then made bands to up to 32 points around the guest, and r²SCAN ran up to three of the lowest. Where r²SCAN met a lower start, both searches proposed again from there, for up to six rounds in all. r²SCAN's lowest band from the last start that moves the guest 1.8 Å or more is given, with any that ends in a well preferred.", "definitions": "The solution energy is the cell's with the guest, less the host's and that of an atom of the guest's element. Where the host relaxed to a lower state once the guest was taken out, that state is the reference (host_settled_by_eV). The barrier is the path's top over its start, and the top over the element is the sum of those two. Any settling of the glass along the path counts in its top and end. Where the guest's resting place includes the chief moves of a still lower state, which the same cell reached once a guest was taken out in another run, that one is the reference (host_settled_in_another_run_by_eV). An element's reference is its crystal, relaxed in each functional: hexagonal close-packed Re. A rate is (kT/h) exp(−barrier/kT), with that prefactor assumed, for a guest that is already at the start. It ignores the hop back, and so is no rate of diffusion. Neighbours lie within 0.45 Å of the sum of the two covalent radii. Charges and volumes are Bader's, and are null where the program warned of unstable basins at or beside the guest, and for Be, whose charges proved erratic. Moments are Hirshfeld's, and in a host that is otherwise no magnet a small one on the cell alone may be an artefact. atoms_near lists those within 3.6 Å of the guest, by their x, y and z from it in Å. band is at the one k-point, and gives each image's distance of the guest from its start in Å, and its energy in eV. Of the other bands, an unfinished one was usually stopped as too high, so its top is no saddle, and one to no well ends under 0.05 eV below its top. band's_warnings are the program's own codes. estimated_change_at_a_relaxed_volume_eV comes from the pressures and the bulk modulus, and isn't included in any value.", "lab_check": "This missed its check. It rests on three loose measurements of Cu's activation energy, with a mark of 25% on average. The last probably includes the energy of solution, and our mean top over the element is 58% under it. We found no value that we could use for amorphous Ta–N, Ta–Si–N, Ti–Si–N, W–N or a carbide. In 32 scored cases in metallic glasses the same barrier was on average 53% off, and too low in all. So these single hops' barriers and rates shouldn't be taken for those of long-range diffusion. No solution energy was checked.", "known_errors": "Sites differ, so in nitrides and carbides a case's mean solution energy has a standard error of about 0.24 eV (34% of its typical size), and its mean barrier one of 0.23 eV (18%). In other hosts those are 0.16 eV (26%) and 0.18 eV (16%). A missed path leaves a barrier too high, and a missed site leaves a solution energy too high and usually its barrier too low. A settling of the glass that no run exposed counts as binding, and leaves a solution energy too low. The later rounds of the search lowered the first round's top by over 0.1 eV in 161 of 791 voids. In 5% of hops the motion across the top is chiefly the host's, so the barrier of the guest's own step may differ. In 15 cases, a search twice as hard from another seed moved 90 solution energies by a mean of 0.24 eV (31% of their mean size): 22 down and 14 up by over 0.1 eV, and at worst by 2.0. It moved 88 barriers by a mean of 0.29 eV (22% of their mean size): 22 down and 24 up by over 0.1 eV, and at worst by 2.5. It moved those 15 cases' mean barriers by a mean of 0.16 eV (12% of their mean size). Going from the one k-point to the mesh moved 1309 barriers of voids and vacancies by a mean of 0.05 eV (5% of their mean size), and a 3×3×3 mesh then moved 16 voids' barriers by a mean of 0.02 eV (1% of their mean size). VASP's r²SCAN, on the same structures, differed from 23 barriers by a mean of 0.005 eV (0.5% of their mean size). The test of a top's order left 13 voids' barriers unchanged, 12 of them in metallic glasses. Three more, in trial cells of nitrides, gave no comparison, as the repeat found a lower start. No larger cell was tried.", "the_host": {"cells": "3 periodic cells with no surface, chosen from four or five for a low energy and no strong Bragg peak, though so small a cell can be partly ordered or demixed. Learned potentials quenched them from the melt (NEP89, under 1 GPa, at about 600 K/ps; PET-MAD-S 1.6 at about 3000 K/ps), with springs to keep hot anions from pairing. The learned PET-MAD-S 1.6 annealed each briefly and kept whichever of 460 or more local disturbances, swaps of unlike atoms among them, lowered it, and r²SCAN relaxed it to about zero stress. Such a glass can still settle further, and a deposited film can be more porous, less pure or crystalline.", "atoms_in_a_cell": {"N": 36, "Ta": 72}, "in_r²SCAN_without_spin": {"density_g_cm3": 14.87, "one_cell's_rough_bulk_modulus_GPa": 240, "states_at_the_Fermi_level_per_eV_and_atom": 0.42, "mean_Bader_charges_e": {"N": -1.76, "Ta": 0.88}}}, "over_the_voids": {"solution_energy_eV": {"count": 6, "mean": {"r²SCAN": 0.63, "PBEsol": 0.45, "RPBE": 0.66}, "r²SCAN's_range": [-0.91], "r²SCAN's_standard_error": 0.34, "methods'_agreement_beyond_0.05_eV": {"on_each_member's_sign": {"agree": 5, "disagree": 0, "too_close_to_tell": 1}, "on_each_pair's_order": {"agree": 15, "disagree": 0}}}, "barrier_eV": {"count": 6, "mean": {"r²SCAN": 1.97, "PBEsol": 1.98, "RPBE": 1.73}, "r²SCAN's_range": [2.43], "r²SCAN's_standard_error": 0.13, "methods'_agreement_beyond_0.05_eV": {"on_each_member's_sign": {"agree": 6, "disagree": 0}, "on_each_pair's_order": {"agree": 10, "disagree": 3, "too_close_to_tell": 2}}}, "top_over_the_element_eV": {"count": 6, "mean": {"r²SCAN": 2.6, "PBEsol": 2.43, "RPBE": 2.39}, "r²SCAN's_range": [1.1, 3.65], "r²SCAN's_standard_error": 0.36, "methods'_agreement_beyond_0.05_eV": {"on_each_member's_sign": {"agree": 6, "disagree": 0}, "on_each_pair's_order": {"agree": 14, "disagree": 0, "too_close_to_tell": 1}}}}, "voids": [{"cell": 1, "solution_energy_eV": {"r²SCAN": 0.32, "PBEsol": -0.03, "RPBE": 0.39}, "barrier_eV": {"r²SCAN": 2.18, "PBEsol": 2.23}, "top_over_the_element_eV": {"r²SCAN": 2.5, "PBEsol": 2.2, "RPBE": 2.17}, "end_over_start_eV": {"r²SCAN": 2.01, "PBEsol": 2.28, "RPBE": 1.75}, "log10_of_the_hop's_rate_per_s": {"100 °C": {"r²SCAN": -16.6, "PBEsol": -17.2, "RPBE": -11.1, "spread": 6.1}, "400 °C": {"r²SCAN": -3.2, "PBEsol": -3.5, "RPBE": -0.2, "spread": 3.3}}, "host_settled_in_another_run_by_eV": {"r²SCAN": 0.23}, "in_r²SCAN": {"start's_distance_from_the_void_Å": 0.9, "at_the_start": {"neighbours": {"N": {"count": 3, "shortest_Å": 2.14, "mean_Å": 2.18}, "Ta": {"count": 10, "shortest_Å": 2.73, "mean_Å": 3.0}}, "charge_e": -0.14, "volume_Å³": 18.6, "moment_μB": 0.0, "atoms_near": "N -0.96 -1.53 1.15; N -0.16 2.14 0.10; N 0.25 0.33 -2.22; Ta 0.63 -0.81 2.52; Ta -2.34 -1.30 -0.58; Ta -0.68 1.77 2.06; Ta 0.66 -1.75 -2.23; Ta -0.98 2.06 -1.85; Ta 2.10 1.60 1.28; Ta 2.35 0.71 -1.69; Ta -0.03 -3.08 0.07; Ta -2.57 -0.55 2.21; Ta 2.73 -2.12 -0.53"}, "host_atoms_displaced_over_1_Å_at_the_start": {"N": 3, "Ta": 1}, "rise_in_the_cell's_pressure_on_insertion_GPa": 1.43, "estimated_change_at_a_relaxed_volume_eV": {"solution_energy": -0.01, "barrier": -0.07}, "at_the_top": {"neighbours": {"N": {"count": 3, "shortest_Å": 2.0, "mean_Å": 2.07}, "Ta": {"count": 10, "shortest_Å": 2.64, "mean_Å": 3.05}}, "charge_e": 0.16, "volume_Å³": 18.0, "moment_μB": 0.0}, "moving_most_across_the_top": "the guest", "at_the_end": {"neighbours": {"N": {"count": 3, "shortest_Å": 2.03, "mean_Å": 2.12}, "Ta": {"count": 9, "shortest_Å": 2.6, "mean_Å": 2.94}}, "charge_e": -0.15, "volume_Å³": 18.0, "moment_μB": 0.0}, "jump_Å": 2.79, "neighbours_left_behind": 7, "other_atoms_that_moved_over_1_Å": ["Ta 1.2"], "band": [[0.0, 0.0], [0.1, 0.99], [0.2, 0.8], [0.7, 0.76], [0.9, 0.81], [1.3, 0.72], [1.3, 1.22], [1.4, 1.54], [2.0, 2.28], [2.5, 2.16], [2.8, 2.05]], "other_bands'_tops_eV": ["2.64", "2.68 (unfinished)", "2.76 (unfinished)", "3.84 (unfinished)"], "moved_with_spin": false, "rise_in_the_cell's_pressure_from_start_to_top_GPa": 1.22}}, {"cell": 1, "solution_energy_eV": {"r²SCAN": 0.97, "PBEsol": 0.72, "RPBE": 1.01}, "barrier_eV": {"PBEsol": 1.77, "RPBE": 1.49}, "top_over_the_element_eV": {"PBEsol": 2.49, "RPBE": 2.5}, "end_over_start_eV": {"PBEsol": 1.67, "RPBE": 1.21}, "log10_of_the_hop's_rate_per_s": {"100 °C": {"r²SCAN": -8.5, "PBEsol": -11.0, "RPBE": -7.2, "spread": 3.8}, "400 °C": {"r²SCAN": 1.3, "PBEsol": -0.1, "RPBE": 2.0, "spread": 2.1}}, "in_r²SCAN": {"start's_distance_from_the_void_Å": 0.3, "at_the_start": {"neighbours": {"N": {"count": 3, "shortest_Å": 2.05, "mean_Å": 2.16}, "Ta": {"count": 10, "shortest_Å": 2.6, "mean_Å": 2.96}}, "charge_e": -0.25, "volume_Å³": 18.3, "moment_μB": 0.0, "atoms_near": "N -0.21 1.33 -1.54; N -0.82 -0.62 1.96; N -1.31 -1.11 -1.41; Ta 1.38 -1.64 1.47; Ta -2.32 -1.26 0.38; Ta 2.01 1.45 -1.30; Ta -0.96 2.64 -0.10; Ta 0.01 -0.29 -2.82; Ta 0.59 0.77 2.68; Ta 2.50 -1.52 -1.06; Ta -0.22 -2.93 -1.10; Ta -2.52 0.60 -1.97; N 3.01 1.64 0.56; N 1.09 -2.14 -2.54; Ta 1.41 3.04 1.12; N 2.42 -0.21 2.64"}, "host_atoms_displaced_over_1_Å_at_the_start": {}, "rise_in_the_cell's_pressure_on_insertion_GPa": 1.39, "estimated_change_at_a_relaxed_volume_eV": {"solution_energy": -0.04, "barrier": -0.06}, "at_the_top": {"neighbours": {"N": {"count": 2, "shortest_Å": 2.4, "mean_Å": 2.5}, "Ta": {"count": 9, "shortest_Å": 2.5, "mean_Å": 2.88}}, "charge_e": -1.01, "volume_Å³": 20.7, "moment_μB": 0.0}, "moving_most_across_the_top": "the guest", "at_the_end": {"neighbours": {"N": {"count": 1, "shortest_Å": 2.21, "mean_Å": 2.21}, "Ta": {"count": 8, "shortest_Å": 2.45, "mean_Å": 2.82}}, "charge_e": -1.1, "volume_Å³": 21.3, "moment_μB": 0.0}, "jump_Å": 2.11, "neighbours_left_behind": 7, "other_atoms_that_moved_over_1_Å": [], "band": [[0.0, 0.0], [0.3, 0.15], [0.8, 0.5], [1.3, 1.04], [1.7, 1.62], [2.0, 1.38], [2.1, 1.27]], "other_bands'_tops_eV": ["1.62", "1.74", "1.96", "2.00", "1.77 (unfinished)"], "moved_with_spin": false, "rise_in_the_cell's_pressure_from_start_to_top_GPa": 0.82}}, {"cell": 2, "doubts": ["Some of these results are doubtful; see the notes after them."], "solution_energy_eV": {"PBEsol": 1.42, "RPBE": 1.33}, "barrier_eV": {"PBEsol": 1.66, "RPBE": 1.75}, "top_over_the_element_eV": {"PBEsol": 3.08, "RPBE": 3.07}, "end_over_start_eV": {"PBEsol": 1.44, "RPBE": 1.67}, "log10_of_the_hop's_rate_per_s": {"100 °C": {"r²SCAN": -13.0, "PBEsol": -9.6, "RPBE": -10.7, "spread": 3.4}, "400 °C": {"r²SCAN": -1.2, "PBEsol": 0.7, "RPBE": 0.1, "spread": 1.9}}, "in_r²SCAN": {"start's_distance_from_the_void_Å": 0.6, "at_the_start": {"neighbours": {"Ta": {"count": 9, "shortest_Å": 2.49, "mean_Å": 2.78}}, "charge_e": -1.5, "volume_Å³": 21.7, "moment_μB": 0.0, "atoms_near": "Ta 1.94 1.56 -0.19; Ta 2.10 -1.21 0.73; Ta -1.88 -0.71 -1.63; Ta -2.27 -0.06 1.32; Ta 0.38 -0.08 2.83; Ta 0.70 0.65 -2.74; Ta -0.43 -2.73 1.05; Ta -1.87 2.28 -0.54; N -2.36 -1.93 0.31; Ta -0.18 2.54 1.73; N -1.58 1.35 -2.38; N 1.79 1.64 2.05; N 1.51 2.43 -2.14"}, "host_atoms_displaced_over_1_Å_at_the_start": {"Ta": 1}, "rise_in_the_cell's_pressure_on_insertion_GPa": 2.93, "estimated_change_at_a_relaxed_volume_eV": {"solution_energy": -0.17, "barrier": -0.04}, "at_the_top": {"neighbours": {"N": {"count": 2, "shortest_Å": 2.06, "mean_Å": 2.25}, "Ta": {"count": 9, "shortest_Å": 2.5, "mean_Å": 2.8}}, "charge_e": -0.91, "volume_Å³": 19.1, "moment_μB": 0.0, "atoms_near": "N -0.44 -1.74 1.00; N -2.18 -0.40 -1.03; Ta -0.75 0.20 -2.38; Ta 1.30 1.21 1.83; Ta 1.80 -1.51 1.17; Ta -2.02 1.71 0.09; Ta 2.42 0.90 -0.89; Ta -1.03 -0.51 2.64; Ta -0.13 -2.82 -0.71; Ta -2.77 -1.37 0.63; Ta 0.37 2.85 -1.37; N 1.30 1.41 -2.63; N 3.12 0.23 1.14; N -2.78 0.54 1.86"}, "moving_most_across_the_top": "Ta, 4.8 Å from the guest", "at_the_end": {"neighbours": {"N": {"count": 2, "shortest_Å": 2.06, "mean_Å": 2.21}, "Ta": {"count": 9, "shortest_Å": 2.57, "mean_Å": 2.81}}, "charge_e": -0.81, "volume_Å³": 19.0, "moment_μB": 0.0}, "jump_Å": 2.93, "neighbours_left_behind": 5, "other_atoms_that_moved_over_1_Å": ["Ta 1.3", "N 1.0"], "band": [[0.0, 0.0], [0.4, 0.16], [0.9, 0.15], [1.2, 0.06], [1.4, 0.18], [1.8, 0.75], [2.0, 1.31], [2.3, 1.64], [2.6, 1.8], [2.9, 1.9], [2.9, 1.76]], "other_bands'_tops_eV": ["1.76 (unfinished)", "2.07 (unfinished)", "2.16 (unfinished)", "2.29 (unfinished)", "2.45 (unfinished)"], "proposed_paths_that_gave_no_band": 1, "moved_with_spin": false, "rise_in_the_cell's_pressure_from_start_to_top_GPa": 0.33}, "notes_on_the_results": {"doubts": ["Another band, which didn't settle, lay lower."]}}, {"cell": 2, "solution_energy_eV": {"r²SCAN": 1.23, "PBEsol": 1.03, "RPBE": 1.22}, "barrier_eV": {"r²SCAN": 2.43, "PBEsol": 2.41, "RPBE": 2.18}, "top_over_the_element_eV": {"r²SCAN": 3.65, "PBEsol": 3.44, "RPBE": 3.39}, "end_over_start_eV": {"r²SCAN": 1.41, "PBEsol": 1.55, "RPBE": 1.31}, "log10_of_the_hop's_rate_per_s": {"100 °C": {"r²SCAN": -19.9, "PBEsol": -19.7, "RPBE": -16.5, "spread": 3.4}, "400 °C": {"r²SCAN": -5.0, "PBEsol": -4.9, "RPBE": -3.1, "spread": 1.9}}, "in_r²SCAN": {"start's_distance_from_the_void_Å": 0.3, "at_the_start": {"neighbours": {"N": {"count": 3, "shortest_Å": 1.95, "mean_Å": 2.02}, "Ta": {"count": 9, "shortest_Å": 2.59, "mean_Å": 2.87}}, "charge_e": 0.09, "volume_Å³": 15.9, "moment_μB": 0.0, "atoms_near": "N -0.55 1.82 0.41; N -0.80 -1.83 -0.30; N 1.65 -0.87 -0.95; Ta -1.19 1.56 -1.69; Ta 2.48 0.58 0.51; Ta 1.15 -2.45 0.44; Ta 0.13 -1.49 -2.33; Ta -1.90 -1.06 1.73; Ta 0.34 1.01 2.62; Ta 1.16 2.81 -0.48; Ta -2.64 -1.17 -1.10; N 1.83 2.32 1.49; Ta 1.96 0.62 -2.61; N -1.58 -0.48 -2.92; N -1.72 0.84 2.89; N -3.44 -0.22 0.66"}, "host_atoms_displaced_over_1_Å_at_the_start": {}, "rise_in_the_cell's_pressure_on_insertion_GPa": 2.29, "estimated_change_at_a_relaxed_volume_eV": {"solution_energy": -0.1, "barrier": -0.06}, "at_the_top": {"neighbours": {"N": {"count": 2, "shortest_Å": 1.89, "mean_Å": 1.98}, "Ta": {"count": 9, "shortest_Å": 2.41, "mean_Å": 3.04}}, "charge_e": 0.06, "volume_Å³": 17.8, "moment_μB": 0.0}, "moving_most_across_the_top": "the guest", "at_the_end": {"neighbours": {"N": {"count": 2, "shortest_Å": 1.98, "mean_Å": 2.06}, "Ta": {"count": 9, "shortest_Å": 2.41, "mean_Å": 2.96}}, "charge_e": -0.26, "volume_Å³": 18.1, "moment_μB": 0.0}, "jump_Å": 2.44, "neighbours_left_behind": 8, "other_atoms_that_moved_over_1_Å": ["Ta 1.2", "N 1.1", "N 1.1"], "band": [[0.0, 0.0], [0.6, 0.87], [0.8, 1.04], [0.9, 0.92], [0.7, 1.38], [1.0, 1.7], [1.6, 2.35], [2.1, 1.72], [2.1, 2.17], [2.3, 1.84], [2.4, 1.44]], "band's_warnings": ["neb_end_point"], "other_bands'_tops_eV": ["3.52 (unfinished)", "3.55 (unfinished)", "3.57 (unfinished)"], "moved_with_spin": false, "rise_in_the_cell's_pressure_from_start_to_top_GPa": 0.63}}, {"cell": 3, "solution_energy_eV": {"r²SCAN": -0.91, "PBEsol": -1.0, "RPBE": -0.73}, "barrier_eV": {"r²SCAN": 2.01, "PBEsol": 2.16, "RPBE": 1.63}, "top_over_the_element_eV": {"r²SCAN": 1.1, "PBEsol": 1.15, "RPBE": 0.9}, "end_over_start_eV": {"PBEsol": 1.6, "RPBE": 0.91}, "log10_of_the_hop's_rate_per_s": {"100 °C": {"r²SCAN": -14.2, "PBEsol": -16.2, "RPBE": -9.1, "spread": 7.1}, "400 °C": {"r²SCAN": -1.9, "PBEsol": -3.0, "RPBE": 1.0, "spread": 4.0}}, "in_r²SCAN": {"start's_distance_from_the_void_Å": 0.3, "at_the_start": {"neighbours": {"N": {"count": 2, "shortest_Å": 2.06, "mean_Å": 2.17}, "Ta": {"count": 10, "shortest_Å": 2.55, "mean_Å": 2.87}}, "charge_e": -0.83, "volume_Å³": 19.2, "moment_μB": 0.0, "atoms_near": "N 1.53 -0.74 1.17; N 1.34 1.63 -0.86; Ta -0.81 -2.15 -1.11; Ta -1.44 1.84 1.11; Ta 2.70 0.74 0.31; Ta 1.12 0.06 -2.61; Ta -2.40 -1.10 1.14; Ta 0.22 -2.31 1.75; Ta 0.42 0.24 2.90; Ta -1.94 0.24 -2.21; Ta 2.19 -2.09 -0.47; Ta -0.21 2.57 -1.79; N 1.05 -2.19 -2.23; N 0.38 2.56 2.05"}, "host_atoms_displaced_over_1_Å_at_the_start": {}, "rise_in_the_cell's_pressure_on_insertion_GPa": 1.16, "estimated_change_at_a_relaxed_volume_eV": {"solution_energy": -0.03, "barrier": -0.19}, "at_the_top": {"neighbours": {"N": {"count": 1, "shortest_Å": 2.05, "mean_Å": 2.05}, "Ta": {"count": 10, "shortest_Å": 2.48, "mean_Å": 2.94}}, "charge_e": -1.12, "volume_Å³": 21.9, "moment_μB": 0.0}, "moving_most_across_the_top": "Ta, 2.9 Å from the guest", "at_the_end": {"neighbours": {"N": {"count": 1, "shortest_Å": 1.99, "mean_Å": 1.99}, "Ta": {"count": 10, "shortest_Å": 2.52, "mean_Å": 2.91}}, "charge_e": -1.27, "volume_Å³": 21.7, "moment_μB": 0.0}, "jump_Å": 3.52, "neighbours_left_behind": 8, "other_atoms_that_moved_over_1_Å": ["Ta 1.9", "N 1.4", "N 1.0"], "band": [[0.0, 0.0], [0.8, 1.73], [1.5, 1.96], [1.5, 1.62], [1.5, 1.48], [2.1, 1.99], [2.6, 2.07], [3.0, 1.93], [3.2, 1.66], [3.5, 1.19], [3.5, 1.33]], "band's_warnings": ["neb_end_point"], "other_bands'_tops_eV": ["5.32 (unfinished)", "5.54 (unfinished)", "5.55 (unfinished)"], "moved_with_spin": false, "rise_in_the_cell's_pressure_from_start_to_top_GPa": 2.09}}, {"cell": 3, "took_the_site_of_a_host_atom": "N", "doubts": ["Some of these results are doubtful; see the notes after them."], "solution_energy_eV": {"PBEsol": 0.54, "RPBE": 0.76}, "barrier_eV": {"r²SCAN": 1.69, "PBEsol": 1.67, "RPBE": 1.56}, "top_over_the_element_eV": {"r²SCAN": 2.5, "PBEsol": 2.22, "RPBE": 2.33}, "end_over_start_eV": {"r²SCAN": 0.88, "PBEsol": 0.91, "RPBE": 0.78}, "log10_of_the_hop's_rate_per_s": {"100 °C": {"r²SCAN": -9.9, "PBEsol": -9.7, "RPBE": -8.2, "spread": 1.7}, "400 °C": {"r²SCAN": 0.5, "PBEsol": 0.6, "RPBE": 1.4, "spread": 0.9}}, "in_r²SCAN": {"start's_distance_from_the_void_Å": 2.3, "at_the_start": {"neighbours": {"Ta": {"count": 8, "shortest_Å": 2.51, "mean_Å": 2.72}}, "charge_e": -1.31, "volume_Å³": 21.0, "moment_μB": 0.0, "atoms_near": "Ta -2.00 -1.32 -0.76; Ta 2.51 -0.10 0.59; Ta -1.83 1.60 0.93; Ta -0.07 -1.42 2.26; N -2.29 0.91 -1.07; Ta 0.77 -2.53 -0.48; Ta 1.37 2.36 -0.09; Ta 1.52 0.40 -2.33; N 2.52 -1.23 -1.23; Ta 0.95 1.33 2.75; N 1.80 -0.55 2.60; N -1.24 -3.14 -0.02; N -0.32 0.39 -3.36; N 0.97 2.51 -2.10; N -1.03 3.25 0.01"}, "host_atoms_displaced_over_1_Å_at_the_start": {"N": 1, "Ta": 2}, "rise_in_the_cell's_pressure_on_insertion_GPa": 2.13, "estimated_change_at_a_relaxed_volume_eV": {"solution_energy": -0.1, "barrier": -0.05}, "at_the_top": {"neighbours": {"N": {"count": 1, "shortest_Å": 2.44, "mean_Å": 2.44}, "Ta": {"count": 8, "shortest_Å": 2.45, "mean_Å": 2.8}}, "charge_e": -1.01, "volume_Å³": 21.4, "moment_μB": 0.0, "atoms_near": "N -0.53 -2.16 -1.01; Ta -1.32 -0.39 -2.03; Ta 1.03 -0.83 2.07; Ta -1.20 2.27 -0.26; Ta 1.44 -1.79 -1.63; Ta -1.15 1.13 2.39; N 2.60 0.24 1.39; Ta -3.01 -0.02 0.11; N 1.63 -2.43 0.75; Ta 1.61 2.07 1.65; Ta 3.04 0.60 -0.59; N -1.70 1.69 -2.30; N -0.32 3.07 1.62; N -2.75 1.86 1.24"}, "moving_most_across_the_top": "the guest", "at_the_end": {"neighbours": {"N": {"count": 2, "shortest_Å": 2.1, "mean_Å": 2.21}, "Ta": {"count": 9, "shortest_Å": 2.52, "mean_Å": 2.83}}, "charge_e": -0.86, "volume_Å³": 20.0, "moment_μB": 0.0}, "jump_Å": 2.5, "neighbours_left_behind": 4, "other_atoms_that_moved_over_1_Å": ["Ta 1.3"], "band": [[0.0, 0.0], [0.5, 0.1], [1.0, 0.52], [1.1, 0.94], [1.5, 1.54], [2.4, 0.81], [2.5, 0.73]], "other_bands'_tops_eV": ["1.56", "4.34 (unfinished)", "4.68 (unfinished)"], "moved_with_spin": false, "rise_in_the_cell's_pressure_from_start_to_top_GPa": 0.55}, "notes_on_the_results": {"doubts": ["The guest was still finding lower places when its search ended, so fewer ways out of the last were tried."]}}], "run_times": ["a search for paths on the learned potential PET-MAD-S 1.6 (109 atoms): 2,687 s on 16 vCPUs (AMD EPYC).", "r²SCAN relaxations and elastic bands in our DFT code, for a guest in a void, 12 runs (109 atoms): 715 to 8,981 s each on 16 vCPUs (AMD EPYC, AMD EPYC 9755, Intel Xeon, Intel Xeon 6975P-C, Intel Xeon Platinum 8259CL).", "searches for saddles and their ends with a learned potential, and not DFT, 9 runs (109 atoms): 53 to 168 s each on one shared H100.", "r²SCAN relaxations and elastic bands in our DFT code, for a guest in a void, 5 runs (109 atoms): 62 to 113 s each on one H100.", "searches for lower electronic states, and single points in r²SCAN, PBEsol and RPBE, in our DFT code, 8 runs (108 to 109 atoms): 56 to 170 s each on one H100.", "a search for paths on the learned potential PET-MAD-S 1.6, 2 runs (109 atoms): 916 to 1,927 s each on 4 vCPUs (AMD EPYC, Intel Xeon).", "r²SCAN relaxation of an element's crystal in our DFT code (2 atoms): 13 s on 8 vCPUs (AMD EPYC).", "PBEsol relaxation of an element's crystal in our DFT code (2 atoms): 9 s on 8 vCPUs (AMD EPYC).", "RPBE relaxation of an element's crystal in our DFT code (2 atoms): 10 s on 8 vCPUs (AMD EPYC).", "searches for lower electronic states, and single points in r²SCAN, PBEsol and RPBE, in our DFT code, 2 runs (108 atoms): 59 to 64 s each on one H200."]}